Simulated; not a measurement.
{"formula": "Ba2CuF6", "space_group": "Cmce", "property": "band gap and magnetic moments under pressure", "method": {"name": "r²SCAN, from cells of slightly less and more volume with the shape and atoms relaxed, at 0 K", "program": "dft", "known_error": "In our tests of r²SCAN on nine mostly stiff crystals without moments, the gap's dE/d ln V was on average 1.0 eV from the measured one and its dE/dP 7 meV per GPa, though a soft crystal's error per GPa can be many times that, and those tests say nothing of a magnet's slopes."}, "notes": ["The remaining notes are on the crystal's structure and ground state.", "r²SCAN can choose the wrong magnetic order, or give one to a crystal that really has none."], "caution": "Some of these results are doubtful; see the notes after them.", "values": {"gap_slope_with_pressure_meV_per_GPa": -73.7, "gap_slope_with_log_volume_eV": 4.46, "least_direct_gap_slope_with_log_volume_eV": 4.43, "log_moment_slope_with_log_volume": 0.09, "hydrostatic_bulk_modulus_GPa": 60.5}, "structure": {"cell": {"a": 15.785, "b": 5.831, "c": 5.925}, "sites": [["Ba", "8d", 0.35, 0, 0], ["Cu", "4a", 0, 0, 0], ["F", "8d", 0.1188, 0, 0], ["F", "8e", 0.25, 0.248, 0.25], ["F", "8f", 0, 0.2156, 0.6687]], "relaxed_in": "r²SCAN", "starting_structure": "a calculated one from the Alexandria database"}, "ground_state": {"method": "r²SCAN", "program": "dft", "energy_above_hull_meV_per_atom": 0, "band_gap_eV": 1.65, "magnetic_order": "ferromagnetic", "kind_of_order_is_decided_in_this_method": false}, "notes_on_the_results": {"notes": ["With 2% less and more volume (steps of 0.02 in ln V), and the shape and atoms relaxed, in the same magnetic order, the pressure changes by +1.28 and −1.14 GPa, which is a bulk modulus of 60.5 GPa. Each 1% of volume changes a by 0.31%, b by 0.27% and c by 0.42%.", "The r²SCAN gap changes by −88 meV when squeezed and by +90 meV when stretched, so dE/d ln V is 4.46 eV and dE/dP is −73.7 meV per GPa.", "The least direct gap changes by −88 meV when squeezed and by +90 meV when stretched, so its dE/d ln V is 4.43 eV and its dE/dP is −73.3 meV per GPa.", "The integral of the spin density's size, which is 0.12 μB per atom, changes by −0.18% when squeezed and by +0.20% when stretched, so d ln m/d ln V is 0.09. The net moment doesn't change.", "Its elastic constants give a hydrostatic bulk modulus of 56.7 GPa instead, so the modulus and any slopes are rough.", "The remaining notes are on the crystal's structure and ground state.", "The magnetic order is undecided, since the lowest states are too close to rank with confidence.", "Without a U, the gap in r²SCAN of a compound with moments on an open d shell can be several times too narrow."]}, "run_times": {"this_property": ["r²SCAN relaxation in a fixed cell, 8 runs (18 atoms, 160 k-points, spin-polarised): from 14 s (2 steps) to 47 s (4 steps) on 16 vCPUs, summing to 3.5 min.", "r²SCAN single point with band energies, 3 runs (18 atoms, 160 k-points, bands at 39 k-points, spin-polarised): 11 to 19 s each on 16 vCPUs, summing to 46 s.", "Together these used 69 vCPU-minutes."]}}